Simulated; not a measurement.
{"formula": "Sc2VO5", "space_group": "Pna2_1", "property": "magnetic ground state among collinear orders", "method": {"name": "r²SCAN+U (U = 1 eV on V)", "program": "dft", "known_error": "On oxides and halides with a U in our tests, it told rightly whether a magnet has a net moment or is an antiferromagnet in 158 of 184, missed measured ordered moments by 0.3 μB on average, and gave an order to 10 of 11 that really have none. Its competing phases and elements may have used one too. Put on one zero, their energies agreed within 0.13 meV per atom in nine of ten, but about one magnetic run in fifty ended in another state."}, "notes": ["The moments are spins alone, and a site's is that within a sphere whose radius is about 0.4 of its atom's shortest bond.", "A label such as O1 counts that element's sites, in the structure's order.", "A U can give moments to a compound with one d electron that really has none, as it does the metal SrVO₃, and VO₂, whose ions really pair.", "With a U, an order of the d orbitals can distort a crystal far more than it really does."], "caution": "Some of these results are doubtful; see the notes after them.", "structure": {"cell": {"a": 7.054, "b": 14.578, "c": 3.425}, "sites": [["Sc", "4a", 0.0763, 0.0923, 0], ["Sc", "4a", 0.1493, 0.7333, 0.002], ["V", "4a", 0.1242, 0.4265, 0.0249], ["O", "4a", 0.0767, 0.4545, 0.5065], ["O", "4a", 0.0828, 0.1839, 0.4992], ["O", "4a", 0.1115, 0.6523, 0.5008], ["O", "4a", 0.1462, 0.0051, 0.5019], ["O", "4a", 0.2116, 0.8309, 0.4975]], "relaxed_in": "r²SCAN+U (U = 1 eV on V)", "starting_structure": "a calculated one from the Alexandria database"}, "values": {"magnetic_order": "ferromagnetic", "kind_of_order_is_decided_in_this_method": false, "net_moment_μB_per_formula_unit": 1.0, "magnetisation_T": 0.13, "site_moments_μB": {"V": 0.74, "O1": -0.06}, "list_of_orders": [{"order": "parallel spins", "energy_meV_per_magnetic_atom": 0}, {"order": "spins opposed in none of the V–V pairs at 3.26 Å, none at 3.43 Å, none at 5.97 Å and all at 6.24 Å", "energy_meV_per_magnetic_atom": 0.4}, {"order": "spins opposed in none of the V–V pairs at 3.26 Å, none at 3.43 Å, all at 5.97 Å and half at 6.24 Å", "energy_meV_per_magnetic_atom": 0.4}, {"order": "spins opposed in half of the V–V pairs at 3.26 Å, none at 3.43 Å, half at 5.97 Å and half at 6.24 Å", "energy_meV_per_magnetic_atom": 3.1}, {"order": "spins opposed in half of the V–V pairs at 3.26 Å, all at 3.43 Å, half at 5.97 Å and none at 6.24 Å", "energy_meV_per_magnetic_atom": 18.8}]}, "ground_state": {"method": "r²SCAN+U", "program": "dft", "energy_above_hull_meV_per_atom": 32}, "notes_on_the_results": {"notes": ["By their coarse meshes of k-points, the list's energies can be several meV off.", "The crystal's relaxation began in space group Pnma with 32 atoms in the primitive cell, and didn't keep that symmetry.", "Another structure of this formula, one from the Materials Project in space group C2, lies 29 meV per atom below the crystal.", "The magnetic order is undecided, since the lowest states are too close to rank with confidence. One of them has opposed spins and no net moment, and the values are for another. The pairs that O bridges at over 140° are V–O–V at 3.43 Å (146°).", "This is the lowest state found from 12 collinear starts. The list's distances and energies, per V, are from rougher runs with fewer k-points, on the structure relaxed from parallel spins. With the full k-points, and relaxed only where that promised a gain, the best other state lies 0.4 meV per V higher. The list leaves out further states, from +5.8 up.", "The electrons with a U may settle in several states, and this is the lowest that a search found in this cell. The orbitals with a U have less symmetry than the starting structure, and the atoms were free to follow."]}}